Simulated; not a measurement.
{"material": "I4/mmm SrGa₄(112) on Fd-3m NdMg₂(100)", "family": "joints between two conductors", "design": {"substrate": "NdMg2", "film": "SrGa4", "fit": 1}, "method": "One abrupt interface between two stoichiometric slabs in vacuum, at 0 K, with the film strained to the substrate. Indices are on the axes of each space group's standard setting. Each crystal was relaxed beforehand in r²SCAN+rVV10 in VASP. The learned potential PET-MAD ranked its faces and endings, and with D3 chose the arrangement, and but for magnetic metals and some other magnets set the film's thinning and inner displacements and each slab's far face, which DFT holds as they are. r²SCAN+rVV10 in our DFT code (PAW, 480 eV, dipole correction) relaxed up to 6 Å on each side of the interface, and the same atoms of each slab alone, for up to three pairs of endings. The values are those of the pair with the highest work of separation less the cost of its two cuts, which is the potential's less what the bare slabs gain in DFT.", "check_against_measurements": {"summary": "The works were compared with published values for 30 pairs. The 6 pairs of solid elements, whose values rest on estimated surface energies, were 0.27 J/m² off (root mean square), but the 24 of a metal on a carbide, nitride or boride, mostly measured as liquid drops and then raised by 28% (the median by which the solid metals' calculated surface energies exceed their liquids' measured surface tensions), were 1.3 J/m² too high on average, and their differences hardly beat predicting none (1.15 against 1.26 J/m²). The work functions of 41 faces, nearly all of elements, were 0.31 eV off, and 0.11 eV too low on average. Works between other compounds, and the distance, are unchecked. About a fifth of the library was added after this comparison: most of its magnets, ordered alloys and semimetals, every crystal of over 24 atoms, and those with Pr, Nd or a noble gas.", "properties": {"work of separation": {"bar": "missed, with an error in a change of 1.18 J/m², against a bar of 0.45 and 1.44 for predicting no change", "least_change_taken_as_resolved": "1.45 J/m²"}, "contact potential": {"bar": "missed, with an error in a change of 0.41 eV, against a bar of 0.30 and 0.82 for predicting no change", "least_change_taken_as_resolved": "0.45 eV"}}}, "warnings": ["The 4f electrons of Nd are held in the core, as for a trivalent atom, by pslibrary's PAW files with an added f projector that was set by agreement with VASP.", "Nothing tests how far the two crystals would react in time, or whether this interface could be grown. Other faces, endings or oxygen contents can give very different values."], "substrate": {"formula": "NdMg2", "space_group": "Fd-3m", "lattice_lengths_A": [8.653, 8.653, 8.653], "face": "(100)", "cells_in_the_ending": 1, "outer_planes_before_relaxing": "Nd, Mg₂ at 1.1 Å, Nd at 2.2 Å", "on_the_relaxed_bare_face": "each element's outermost atom lies at a depth of 0.0 Å for Nd and 0.7 Å for Mg", "bare_work_function_eV": 3.07}, "film": {"formula": "SrGa4", "space_group": "I4/mmm", "lattice_lengths_A": [4.405, 4.405, 10.643], "face": "(112)", "cells_in_the_ending": 1, "outer_planes_before_relaxing": "Ga, SrGa₂ at 0.6 Å, Ga at 1.3 Å, Ga at 2.7 Å", "on_the_relaxed_bare_face": "each element's outermost atom lies at a depth of 0.0 Å for Ga and 0.4 Å for Sr", "note": "The lattice lengths are the unstrained crystal's, and the bare levels the strained film's.", "bare_work_function_eV": 3.85}, "fit": "1 cell of SrGa₄(112) on 1 of NdMg₂(100), with [11-1] along [011], in 37.4 Å² and 43 atoms; the film is strained by −0.8% and −1.8% in the plane and +1.1% along its normal", "values": {"work_of_separation_J_per_m2": 1.91, "shortest_distance_across_A": 2.77, "contact_potential_eV": 0.78}, "standard_errors": {"contact_potential_eV": 0.09, "shortest_distance_across_A": 0.04}, "definitions": {"work_of_separation_J_per_m2": "The energy to part the interface into two relaxed slabs, with the film still strained.", "shortest_distance_across_A": "The shortest distance between an atom of the substrate and one of the film.", "contact_potential_eV": "The film's work function less the substrate's, on the bare faces that join.", "standard_errors": "Rough allowances for tied endings, a field in a slab, charge in r²SCAN's bands or a semimetal's gap on the k-mesh. They aren't statistical, and leave out the method's own error."}, "search": ["the learned potential PET-MAD, with D3's dispersion, relaxed 64 placings of 3 pairs of endings, and has a work of separation of 1.99 J/m² for this one", "NdMg₂ ends, before relaxing and in one cell of its face, in Nd, Mg₂ at 1.1 Å, Nd at 2.2 Å", "SrGa₄ ends, before relaxing and in one cell of its face, in Ga, SrGa₂ at 0.6 Å, Ga at 1.3 Å, Ga at 2.7 Å", "the potential has no spin, and was given La in place of Nd"], "other_endings": ["in the same DFT with NdMg₂ ending in Mg, Nd at 1.1 Å, Mg₂ at 2.2 Å (the cut goes through a plane of Mg₂, and leaves it partly filled, with Mg), which ranks 0.06 J/m² behind: contact potential +0.60 eV and work of separation 1.92 J/m², with a bare work function of 3.26 eV for NdMg₂ and Ga–Mg nearest across (its joined cell's furthest atom, of Mg, moved 0.78 Å)", "in the same DFT with NdMg₂ ending in Mg₂, Nd at 1.1 Å, Mg₂ at 2.2 Å, which ranks 0.29 J/m² behind: contact potential +0.30 eV and work of separation 1.62 J/m², with a bare work function of 3.55 eV for NdMg₂ and Ga–Mg nearest across (its joined cell's furthest atom, of Ga, moved 0.66 Å)", "another pair of endings ties with the first, in this ranking or in the potential's alone, so its values could have come first"], "bonding": "shortest distance across 2.77 Å (Ga–Mg, the film's atom first); contacts within 1.17 times their covalent radii and 0.7 Å of both atoms' shortest: Ga–Mg 5.3 per nm² at 2.77–2.78 Å, Ga–Nd 10.7 per nm² at 2.96–3.17 Å, Sr–Nd 2.7 per nm² at 4.27 Å", "structure": {"cell_A": [[6.119, 0.0, 0.0], [0.0, 6.119, 0.0], [0.0, 0.0, 38.4]], "symbols": "Mg Mg Nd Mg Mg Nd Mg Mg Nd Mg Mg Nd Mg Mg Nd Mg Mg Nd Ga Sr Ga Ga Ga Ga Sr Ga Ga Ga Ga Sr Ga Ga Ga Ga Sr Ga Ga Ga Ga Sr Ga Ga Ga", "substrate_atoms": 18, "positions_from_the_learned_potential_A": [[1.53, 3.06, 6.7], [4.58, 3.06, 6.7], [3.05, 6.11, 7.74], [6.12, 4.61, 8.78], [6.11, 1.51, 8.78], [3.05, 3.06, 9.75], [4.59, 6.12, 10.96], [1.53, 0.0, 10.95], [6.12, 3.06, 12.06], [3.06, 1.53, 13.14], [3.06, 4.59, 13.14], [0.02, 6.11, 14.28], [1.5, 3.05, 15.24], [4.62, 3.06, 15.21], [3.02, 0.0, 16.65], [6.12, 4.62, 17.46], [6.12, 1.48, 17.46], [3.1, 3.06, 18.13], [3.52, 3.06, 31.7], [4.8, 6.11, 31.33], [1.75, 4.8, 31.32], [1.76, 1.31, 31.29], [5.99, 3.06, 30.93], [2.3, 6.09, 29.06], [3.41, 3.04, 28.45], [0.36, 1.61, 28.63], [0.36, 4.47, 28.62], [4.56, 6.11, 27.96], [0.76, 3.02, 26.45], [1.84, 6.1, 25.82], [4.91, 4.59, 25.83], [4.89, 1.49, 25.82], [2.92, 3.05, 25.2], [5.32, 6.08, 23.74], [0.29, 3.03, 23.09], [3.32, 1.52, 23.15], [3.31, 4.54, 23.13], [1.36, 6.11, 22.46], [3.69, 3.0, 21.08], [4.74, 6.08, 20.52], [1.71, 4.72, 20.25], [1.71, 1.26, 20.13], [5.93, 3.03, 19.72]], "relaxed_positions_A": [[1.53, 3.06, 6.7], [4.58, 3.06, 6.7], [3.05, 6.11, 7.74], [6.12, 4.61, 8.78], [6.11, 1.51, 8.78], [3.05, 3.06, 9.75], [4.59, 6.12, 10.96], [1.53, 0.0, 10.95], [6.12, 3.06, 12.06], [3.06, 1.53, 13.14], [3.06, 4.59, 13.14], [0.02, 6.11, 14.29], [1.53, 3.06, 15.27], [4.64, 3.05, 15.22], [3.04, -0.01, 16.6], [6.15, 4.61, 17.49], [6.15, 1.49, 17.49], [3.14, 3.05, 18.18], [3.48, 3.06, 31.74], [4.76, 6.11, 31.37], [1.71, 4.8, 31.36], [1.71, 1.31, 31.34], [5.95, 3.06, 30.97], [2.26, 6.09, 29.1], [3.37, 3.04, 28.5], [0.32, 1.61, 28.68], [0.31, 4.47, 28.66], [4.52, 6.11, 28.0], [0.72, 3.02, 26.49], [1.8, 6.1, 25.87], [4.87, 4.59, 25.87], [4.85, 1.49, 25.86], [2.88, 3.05, 25.24], [5.3, 6.09, 23.74], [0.26, 3.04, 23.12], [3.29, 1.52, 23.18], [3.28, 4.55, 23.17], [1.35, 6.1, 22.44], [3.64, 3.03, 21.1], [4.71, 6.09, 20.54], [1.68, 4.74, 20.17], [1.69, 1.31, 20.12], [5.88, 3.04, 19.77]], "largest_force_eV_per_A": 0.015}, "run_times": ["structure search with the learned potential PET-MAD and D3 (43 atoms): 175 s on 16 vCPUs (AMD EPYC).", "r²SCAN+rVV10 relaxation of a slab in our DFT code, 7 runs (18 to 43 atoms): 21 to 210 s each on 16 vCPUs (AMD EPYC, Intel Xeon).", "r²SCAN+rVV10 single point of a slab in our DFT code, 7 runs (18 to 43 atoms): 13 to 101 s each on 16 vCPUs (AMD EPYC, Intel Xeon)."]}